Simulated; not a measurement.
{"formula": "Fe2Co5", "space_group": "C2/m", "property": "magnetic ground state among collinear orders", "method": {"name": "r²SCAN", "program": "dft", "known_error": "On metals of V to Ni other than oxides and halides in our tests, it told rightly whether a magnet has a net moment or is an antiferromagnet in 82 of 96, made strong magnets' net moments 14% too large on average, and gave moments to 13 of 22 that have no magnetic order. Its competing phases and elements may have used one too. Put on one zero, their energies agreed within 0.13 meV per atom in nine of ten, but about one magnetic run in fifty ended in another state."}, "notes": ["The moments are spins alone, and a site's is that within a sphere whose radius is about 0.4 of its atom's shortest bond.", "A label such as Co1 counts that element's sites, in the structure's order.", "Moments that are too large can reverse the polarisation's sign, as they do in iron.", "r²SCAN puts the magnetic metals Cr, Fe and Co too low in energy beside many of their compounds, so one that has been made can seem unstable, most of all where that element is among its competing phases.", "In our tests r²SCAN made most magnetic metals' net moments too large, a few by over half. A weak moment can be several times too large, and even a large one may not be real."], "caution": "Some of these results are doubtful; see the notes after them.", "structure": {"cell": {"a": 8.935, "b": 2.814, "c": 6.312, "beta": 98.29}, "sites": [["Fe", "4i", 0.4287, 0, 0.2866], ["Co", "2a", 0, 0, 0], ["Co", "4i", 0.1421, 0, 0.4279], ["Co", "4i", 0.2846, 0, 0.8584]], "relaxed_in": "r²SCAN", "starting_structure": "a calculated one from the Alexandria database"}, "values": {"magnetic_order": "ferromagnetic", "kind_of_order_is_decided_in_this_method": true, "net_moment_μB_per_formula_unit": 15.24, "magnetisation_T": 2.26, "site_moments_μB": {"Fe": 3.0, "Co1": 1.99, "Co2": 1.98, "Co3": 2.05}, "spin_polarisation_at_fermi_level_percent": -62, "list_of_orders": [{"order": "parallel spins", "energy_meV_per_magnetic_atom": 0}, {"order": "spins opposed in none of the Co3–Co3 pairs at 2.42 Å, half of the Co2–Fe pairs at 2.44 Å, none of the Co3–Fe pairs at 2.44 Å and none of the Co2–Co3 pairs at 2.45 Å", "energy_meV_per_magnetic_atom": 180}, {"order": "spins opposed in all of the Co3–Co3 pairs at 2.42 Å, none of the Co2–Fe pairs at 2.44 Å, all of the Co3–Fe pairs at 2.44 Å and none of the Co2–Co3 pairs at 2.45 Å", "energy_meV_per_magnetic_atom": 238}, {"order": "Co opposed to Fe (spins opposed in none of the Co3–Co3 pairs at 2.42 Å, all of the Co2–Fe pairs at 2.44 Å, all of the Co3–Fe pairs at 2.44 Å and none of the Co2–Co3 pairs at 2.45 Å)", "energy_meV_per_magnetic_atom": 481}]}, "ground_state": {"method": "r²SCAN", "program": "dft", "energy_above_hull_meV_per_atom": 11}, "notes_on_the_results": {"notes": ["By their coarse meshes of k-points, the list's energies can be several meV off.", "The polarisation is averaged over about 0.1 eV, and is negative since it favours the minority spin.", "This is the lowest state found from 36 collinear starts. The list's distances and energies, per Fe or Co atom, are from rougher runs with fewer k-points, on the structure relaxed from parallel spins. With the two compared states relaxed and with the full k-points, the best other state lies 165 meV per Fe or Co atom higher. The list leaves out further states, from +260 up."]}}